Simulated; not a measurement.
{"formula": "CaNi2As2", "space_group": "I4/mmm", "property": "electron–phonon coupling and superconductivity", "method": {"name": "Harmonic phonons and their coupling to the electrons by linear response in r²SCAN, without spin–orbit coupling, and then the isotropic Eliashberg equations, with an assumed μ* of 0.13, the conventional value (arXiv:cond-mat/9604124), which we take at the phonons' root mean square energy", "program": "dft", "known_error": "In our tests on 39 superconductors it gave 0.3 to 5.5 times the measured transition temperature, and typically 1.3 times, on 20 its λ was typically 1.5 times the value inferred from experiment, and a few metals that hardly superconduct, or don't, got transitions of up to 12 K."}, "notes": ["The mesh of phonons stands for a supercell 11 Å wide. The electrons' smearing of 0.4 eV, with which the phonons were calculated, can hide a weak charge-density wave. For the sums over the Fermi surface, the phonons and their coupling were interpolated onto a much denser mesh.", "Spin fluctuations are left out, and if they are strong here they would lower the transition, or remove it.", "In our test, V and two compounds of Ni got three to five times their measured transitions, and other crystals that are rich in V, Cr or Ni may too.", "Our own script gets the gap at 0 K, which is Δ and not 2Δ, from the isotropic transition by Mitrović's fit, the coherence length from that gap, and the penetration depth from λ and the plasma energy, as means over directions for a crystal without defects."], "structure": {"cell": {"a": 4.055, "c": 9.935}, "sites": [["Ca", "2a", 0, 0, 0], ["Ni", "4d", 0, 0.5, 0.25], ["As", "4e", 0, 0, 0.3678]], "relaxed_in": "r²SCAN", "starting_structure": "a calculated one from the Materials Project"}, "values": {"electron_phonon_coupling_lambda": 0.53, "lambda_by_the_element_that_moves": {"Ca": 0.04, "Ni": 0.26, "As": 0.23}, "three_lowest_branches_share_of_lambda_percent": 62, "most_strongly_coupled_share_of_the_zone_that_gives_half_of_lambda_percent": 35, "superconducting_temperature_K": 0.82, "superconducting_temperature_at_other_mu_star_K": {"0.10": 1.3, "0.16": 0.45}, "superconducting_temperature_anisotropic_K": 1.1, "superconducting_temperature_by_mcmillans_formula_K": 1.0, "superconducting_temperature_by_allen_and_dynes_formula_K": 1.0, "superconducting_gap_meV": 0.12, "gap_spread_percent": 100, "london_penetration_depth_nm": 50, "coherence_length_nm": 630, "sommerfeld_coefficient_with_phonon_enhancement_mJ_per_K2_per_mol_of_formula_units": 8.0, "states_of_both_spins_at_fermi_level_per_eV_per_atom": 0.44, "plasma_energy_eV": 4.9, "root_mean_square_fermi_speed_1e6_m_per_s": 0.58, "coupling_weighted_logarithmic_mean_phonon_energy_meV": 9.2, "coupling_weighted_root_mean_square_phonon_energy_meV": 14, "lambda_times_mean_square_phonon_energy_meV2": 110, "phonon_energy_below_which_half_of_lambda_lies_meV": 8.5, "highest_phonon_energy_meV": 30}, "measured": ["The measured Sommerfeld coefficient is 9.3 mJ/K² per mole of formula units, from 2 to 10 K, from the heat capacity, on a single crystal (Pakhira et al., arXiv:2107.02608, 2021).", "A measured coefficient includes the enhancement of the electrons' mass by phonons and by spin fluctuations.", "Measured: Sommerfeld coefficient 1.86 mJ/(K² mol of atoms) (from 2 to 10 K, from the heat capacity, on a single crystal).", "Measured: plasma energy 4.34 eV (single crystal, in the basal plane, 300 K, ab-plane reflectance)."], "ground_state": {"method": "r²SCAN", "program": "dft", "energy_above_hull_meV_per_atom": 0, "magnetic_order": "none"}, "notes_on_the_results": {"notes": ["The anisotropic transition temperature is from equations that let the gap vary over the Fermi surface, and follow the density of states away from the Fermi level. At a quarter of that temperature, the middle 90% of the states at the Fermi level have gaps of 0.08 to 0.23 meV, a spread of 100% of their mean.", "With an eighth of the points on the mesh for the Fermi surface, λ comes out 1% higher, and the transition within 0.1 K. The full mesh's density of states is within 3% of the converged one. The phonons' own mesh wasn't refined. At q = (0.5, 0, 0.5) in the reciprocal axes of the cell that is given, where a distortion would double the primitive cell, the phonons are merely interpolated, so an instability there could be missed."]}, "run_times": {"this_property": ["r²SCAN single point, 2 runs (5 atoms): 5 s (128 k-points) and 8 s (1,125 k-points) on 4 vCPUs (AMD EPYC).", "r²SCAN relaxation (5 atoms, 512 k-points, 5 steps): 11 s on 4 vCPUs (AMD EPYC).", "r²SCAN DFPT electron–phonon coupling with its ground state, Boltzmann resistivity and Eliashberg equations (5 atoms, 432 k-points, 16-point q-mesh, 8,192-point fine k- and q-mesh): 47 min on 16 vCPUs (AMD EPYC).", "Together these used 13 vCPU-hours."]}}